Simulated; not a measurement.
{"formula": "Ca3CoScO6", "space_group": "R-3c", "property": "infrared spectrum", "method": {"name": "r²SCAN+U (U = 2.3 eV on Co), from the harmonic vibrations at Γ and the Born charges", "program": "dft", "known_error": "In our tests of r²SCAN on 200 measured infrared and Raman lines of 41 crystals, half of the frequencies were within 1.6% and nine in ten within 7%, soft ones worst, but no intensity was compared with a measurement."}, "notes": ["By symmetry, the optical modes are 4A1g + 10Eg, seen in Raman spectra alone; 6A2u + 11Eu, seen in infrared spectra alone; and 5A1u + 6A2g, seen in neither.", "The lines are at their harmonic, transverse frequencies. Stability away from Γ wasn't calculated. Intensities are areas, averaged over directions and for a mole of the formula as it's written. A relative one has the largest as 100, and is null where symmetry forbids the line. Brackets give the direction of the field that is absorbed. Only the main shares of the kinetic energy are given. A line with no motion named may still stretch bonds.", "The remaining notes are on the crystal's structure and ground state.", "In a compound of low-spin Fe, Co or Ni without moments, the gap in r²SCAN+U can be too wide as well as too narrow."], "structure": {"cell": {"a": 9.146, "c": 10.512}, "sites": [["Ca", "18e", 0.3683, 0, 0.25], ["Co", "6b", 0, 0, 0], ["Sc", "6a", 0, 0, 0.25], ["O", "36f", 0.0233, 0.178, 0.3881]], "relaxed_in": "r²SCAN+U (U = 2.3 eV on Co)", "starting_structure": "a calculated one from the Materials Project"}, "values": {"infrared_active_lines": 17, "strongest_line_cm-1": 372, "its_intensity_km_per_mol": 2129, "total_intensity_km_per_mol": 7711, "highest_polar_longitudinal_frequency_cm-1": 674, "lines": [{"frequency_cm-1": 164, "symmetry": "Eg", "relative_intensity": null, "raman_active": true, "kinetic_energy": "Ca 48%, Sc 33%, O 19%"}, {"frequency_cm-1": 179, "symmetry": "A2g", "relative_intensity": null, "raman_active": false, "kinetic_energy": "Ca 91%"}, {"frequency_cm-1": 185, "symmetry": "A2u (∥ c)", "relative_intensity": 0, "raman_active": false, "kinetic_energy": "Ca 89%"}, {"frequency_cm-1": 185, "symmetry": "A1g", "relative_intensity": null, "raman_active": true, "kinetic_energy": "Ca 99%"}, {"frequency_cm-1": 192, "symmetry": "Eg", "relative_intensity": null, "raman_active": true, "kinetic_energy": "Ca 72%"}, {"frequency_cm-1": 194, "symmetry": "Eu (⊥ c)", "relative_intensity": 0, "raman_active": false, "kinetic_energy": "Ca 91%"}, {"frequency_cm-1": 196, "symmetry": "Eu (⊥ c)", "relative_intensity": 3, "raman_active": false, "kinetic_energy": "Co 46%, O 40%"}, {"frequency_cm-1": 202, "symmetry": "A2u (∥ c)", "relative_intensity": 11, "raman_active": false, "kinetic_energy": "Ca 61%, Co 16%"}, {"frequency_cm-1": 205, "symmetry": "A2g", "relative_intensity": null, "raman_active": false, "kinetic_energy": "O 88%"}, {"frequency_cm-1": 229, "symmetry": "Eg", "relative_intensity": null, "raman_active": true, "kinetic_energy": "Ca 86%"}, {"frequency_cm-1": 233, "symmetry": "Eu (⊥ c)", "relative_intensity": 66, "raman_active": false, "kinetic_energy": "Ca 47%, Co 26%, O 24%"}, {"frequency_cm-1": 234, "symmetry": "A1g", "relative_intensity": null, "raman_active": true, "kinetic_energy": "O 99%"}, {"frequency_cm-1": 241, "symmetry": "A2g", "relative_intensity": null, "raman_active": false, "kinetic_energy": "Ca 71%, Sc 17%"}, {"frequency_cm-1": 248, "symmetry": "A1u", "relative_intensity": null, "raman_active": false, "kinetic_energy": "Ca 75%, O 18%"}, {"frequency_cm-1": 259, "symmetry": "Eu (⊥ c)", "relative_intensity": 28, "raman_active": false, "kinetic_energy": "Ca 77%"}, {"frequency_cm-1": 262, "symmetry": "A2u (∥ c)", "relative_intensity": 0, "raman_active": false, "kinetic_energy": "O 91%"}, {"frequency_cm-1": 287, "symmetry": "Eg", "relative_intensity": null, "raman_active": true, "kinetic_energy": "O 53%, Ca 47%"}, {"frequency_cm-1": 303, "symmetry": "A1u", "relative_intensity": null, "raman_active": false, "kinetic_energy": "Co 41%, O 38%, Ca 20%"}, {"frequency_cm-1": 307, "symmetry": "Eu (⊥ c)", "relative_intensity": 0, "raman_active": false, "kinetic_energy": "Sc 56%, Ca 26%"}, {"frequency_cm-1": 318, "symmetry": "Eg", "relative_intensity": null, "raman_active": true, "kinetic_energy": "O 67%, Ca 32%"}, {"frequency_cm-1": 324, "symmetry": "A1u", "relative_intensity": null, "raman_active": false, "kinetic_energy": "O 76%, Co 20%"}, {"frequency_cm-1": 332, "symmetry": "A2g", "relative_intensity": null, "raman_active": false, "kinetic_energy": "Sc 39%, O 39%, Ca 22%"}, {"frequency_cm-1": 372, "symmetry": "A2u (∥ c)", "relative_intensity": 100, "raman_active": false, "kinetic_energy": "Sc 59%, O 35%"}, {"frequency_cm-1": 390, "symmetry": "Eu (⊥ c)", "relative_intensity": 0, "raman_active": false, "kinetic_energy": "O 84%"}, {"frequency_cm-1": 393, "symmetry": "Eg", "relative_intensity": null, "raman_active": true, "kinetic_energy": "O 61%, Sc 33%"}, {"frequency_cm-1": 399, "symmetry": "Eu (⊥ c)", "relative_intensity": 0, "raman_active": false, "kinetic_energy": "O 82%, Co 16%"}, {"frequency_cm-1": 416, "symmetry": "Eu (⊥ c)", "relative_intensity": 0, "raman_active": false, "kinetic_energy": "O 87%"}, {"frequency_cm-1": 422, "symmetry": "Eg", "relative_intensity": null, "raman_active": true, "kinetic_energy": "O 83%"}, {"frequency_cm-1": 446, "symmetry": "Eg", "relative_intensity": null, "raman_active": true, "kinetic_energy": "O 96%"}, {"frequency_cm-1": 457, "symmetry": "A2u (∥ c)", "relative_intensity": 41, "raman_active": false, "kinetic_energy": "O 61%, Co 38%"}, {"frequency_cm-1": 474, "symmetry": "Eu (⊥ c)", "relative_intensity": 15, "raman_active": false, "kinetic_energy": "O 88%"}, {"frequency_cm-1": 489, "symmetry": "A2g", "relative_intensity": null, "raman_active": false, "kinetic_energy": "O 63%, Sc 33%"}, {"frequency_cm-1": 522, "symmetry": "A2u (∥ c)", "relative_intensity": 5, "raman_active": false, "kinetic_energy": "O 65%, Co 22%", "motion": "stretches Co–O"}, {"frequency_cm-1": 534, "symmetry": "Eu (⊥ c)", "relative_intensity": 48, "raman_active": false, "kinetic_energy": "O 66%, Co 31%", "motion": "stretches Co–O"}, {"frequency_cm-1": 535, "symmetry": "Eg", "relative_intensity": null, "raman_active": true, "kinetic_energy": "O 100%", "motion": "stretches Co–O"}, {"frequency_cm-1": 541, "symmetry": "A1u", "relative_intensity": null, "raman_active": false, "kinetic_energy": "O 69%, Co 31%", "motion": "stretches Co–O"}, {"frequency_cm-1": 545, "symmetry": "A1g", "relative_intensity": null, "raman_active": true, "kinetic_energy": "O 100%"}, {"frequency_cm-1": 573, "symmetry": "Eg", "relative_intensity": null, "raman_active": true, "kinetic_energy": "O 94%", "motion": "stretches Co–O"}, {"frequency_cm-1": 580, "symmetry": "Eu (⊥ c)", "relative_intensity": 42, "raman_active": false, "kinetic_energy": "O 76%, Co 20%", "motion": "stretches Co–O"}, {"frequency_cm-1": 597, "symmetry": "A1u", "relative_intensity": null, "raman_active": false, "kinetic_energy": "O 99%"}, {"frequency_cm-1": 614, "symmetry": "A2g", "relative_intensity": null, "raman_active": false, "kinetic_energy": "O 96%", "motion": "stretches Co–O"}, {"frequency_cm-1": 646, "symmetry": "A1g", "relative_intensity": null, "raman_active": true, "kinetic_energy": "O 100%", "motion": "stretches Co–O"}]}, "ground_state": {"method": "r²SCAN+U", "program": "dft", "energy_above_hull_meV_per_atom": 0, "magnetic_order": "none"}, "notes_on_the_results": {"notes": ["The Born charges, as means over directions and each element's atoms, are 2.56 for Ca, 1.66 for Co, 3.42 for Sc and −2.12 for O."]}, "run_times": {"this_property": ["r²SCAN+U DFPT Γ-point phonons, permittivity and Born charges with their ground state (22 atoms, 54 k-points): 4.4 min on 16 vCPUs (AMD EPYC)."]}}